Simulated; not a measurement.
{"molecule": "AlCl2(OSiMe3)", "what": "The cross section and rate for the ionisation of dichloro(trimethylsiloxo)aluminium by electrons, with its polarisability, in the gas", "formula": "C3H9AlCl2OSi", "ligands": {"OSiMe3": "trimethylsiloxo"}, "about": "Each species is calculated as one molecule in vacuum, in its lowest form found. Molecules are chosen to fill series, and some have never been made.", "series": ["The ions of MCl2(OSiMe3), in the gas", "The ions of Al(OSiMe3)X2, in the gas", "The ions of AlCl2X, in the gas"], "method": {"structure": "The lowest form found of the neutral, a singlet, from starts that the learned potential OrbMol-v2 proposed. It was relaxed in ωB97X-D3(BJ), in PySCF.", "cross_section": "The binary-encounter-Bethe (BEB) model of Kim and Rudd (Phys. Rev. A 50, 3954), a formula with no fitted constant, on the binding and kinetic energies of Hartree–Fock orbitals from PySCF 2.15.1. Those are in def2-TZVP. The level with the largest share (96%) of the orbital that ωB97X-D3(BJ)'s ion lacks is moved to ωB97M-V's vertical ionisation energy, as is any that lies above that, and the others keep Hartree–Fock's energies, which are often too deep. The rates depend strongly on those levels, so they're rougher than the peak. It's the total over all the ions that a collision gives, but leaves out excitation followed by autoionisation. Orbitals of like energies are listed together. Atoms beyond Ne have that basis uncontracted, and SBKJC core potentials, after Huo and Kim (Chem. Phys. Lett. 319, 576). Ionisation from those cores is left out.", "on_G₀W₀'s_levels": "The same sum, on ωB97X-D3(BJ)'s orbitals in that basis, with their binding energies from PySCF's G₀W₀ (density-fitted, by analytic continuation), and with no level moved. Each estimates a band of the photoelectron spectrum, without spin–orbit coupling, though beyond about 20 eV a real band often breaks up into satellites. Levels that DFT puts deeper than 40 eV only keep DFT's energies, and are marked so. A level's make-up is Löwdin's, in the free atoms' orbitals.", "dipole_and_polarisability": "ωB97M-V without its VV10 term, in PySCF, with all electrons in x2c-TZVPPall and diffuse functions. The polarisability is the electronic part alone, from the dipole in small static fields."}, "checks_against_measurements": ["On 13 measured peak cross sections of main-group molecules (etchants, CO2 and halides of Si, Ga, Ge and Sn), BEB on Hartree–Fock's levels is off by a mean of 1.54 Å² (20.6%), and it misses the limits that were set beforehand (20% in values, 50% in their differences, and 85% of those with the right sign). Its mean signed error is -9.8%, and its largest is 3.71 Å². Its differences between related molecules are 38% off, and 10 of the 11 that are clearly not zero have the right sign. On those 13, BEB on G₀W₀'s levels is off by 22.7%, and misses the limits too. On 7 more (alcohols, oxides of nitrogen and C2H2), which are too few to judge, the two are off by 12.5% and 20.6%, or 16.1% and 19.5% with a rough value for SiMe4.", "The rates, and the cross sections away from the peak, aren't checked.", "On 240 measured photoelectron bands up to 20 eV, of 50 small closed-shell molecules with no metal (matched in order), G₀W₀ is off by a mean of 0.24 eV (1.6%) and at most 1.0 eV, which passes the limit of 3% that was set beforehand. On 58 measured first bands of closed shells, many with heavy atoms, G₀W₀ is off by a mean of 0.15 eV (1.3%) and at most 0.5 eV, which passes the limit of 3% that was set beforehand. Radicals' aren't checked.", "On 16 measured polarisabilities (of hydrides, halides, three metallocenes and OsO4), ωB97M-V is off by a mean of 0.31 Å³ (3.6%), which passes the limit of 6% that was set beforehand, as do its trends. It had no case like this one, so this counts as unchecked."], "vertical_ionisation_energy_eV": {"ωB97M-V": 10.42, "PBE0-D3(BJ)": 10.05, "r²SCAN-D4": 9.7, "B2GP-PLYP-D3(BJ)": 10.44, "CCSD(T)": 10.61}, "Hartree–Fock_orbitals_[binding_eV,kinetic_eV,electrons]": [[11.6, 33.1, 4, "moved to the ionisation energy"], [12.6, 24.3, 2], [12.9, 22.7, 2], [13.2, 23.1, 4], [13.9, 35.3, 2], [14.2, 38.5, 2], [14.5, 27.3, 4], [14.6, 30.3, 2], [15.1, 28.1, 4], [15.5, 23.2, 2], [15.6, 31.2, 2], [15.8, 26.5, 2], [16.3, 29.1, 2], [19.2, 40.6, 2], [25.2, 33.0, 4], [26.3, 29.5, 2], [29.6, 14.3, 4], [35.7, 71.5, 2], [304.8, 435.9, 6], [559.1, 794.4, 2]], "BEB_cross_section_Å²": {"12 eV": 0.376, "15 eV": 1.93, "20 eV": 6.99, "30 eV": 14.1, "50 eV": 19.9, "70 eV": 21.1, "100 eV": 20.5, "200 eV": 16.1, "500 eV": 9.34, "1000 eV": 5.63}, "its_peak": {"eV": 74, "Å²": 21.1}, "BEB_rate_coefficient_for_Maxwellian_electrons_m³_per_s": {"kT = 2 eV": {"value": 3.1e-16, "with_the_methods'_highest_and_lowest_ionisation_energies": [2.9e-16, 4.1e-16]}, "kT = 3 eV": {"value": 3.1e-15, "with_the_methods'_highest_and_lowest_ionisation_energies": [3e-15, 3.6e-15]}, "kT = 5 eV": {"value": 2.4e-14, "with_the_methods'_highest_and_lowest_ionisation_energies": [2.3e-14, 2.6e-14]}, "kT = 10 eV": {"value": 1.4e-13, "with_the_methods'_highest_and_lowest_ionisation_energies": [1.4e-13, 1.4e-13]}}, "on_G₀W₀'s_levels": {"G₀W₀_levels_[binding_eV,kinetic_eV,electrons,make-up]": [[10.8, 36.2, 4, "58% C 2p"], [12.0, 25.1, 2, "91% Cl 3p"], [12.3, 23.0, 2, "99% Cl 3p"], [12.6, 24.2, 2, "89% Cl 3p"], [12.6, 27.9, 2, "69% Cl 3p"], [12.7, 41.1, 2, "42% O 2p, 26% Cl 3p"], [13.1, 37.0, 2, "37% O 2p, 20% C 2p"], [13.7, 26.9, 2, "51% Cl 3p, 21% C 2p"], [13.7, 29.4, 4, "48% C 2p, 30% H 1s"], [14.2, 28.1, 4, "50% C 2p, 30% H 1s"], [14.7, 25.7, 6, "45% C 2p, 24% H 1s"], [15.2, 24.0, 2, "35% Cl 3p, 26% C 2p"], [17.4, 38.3, 2, "54% O 2p"], [22.3, 33.8, 4, "51% C 2s, 37% H 1s"], [23.1, 30.0, 2, "48% C 2s, 32% H 1s"], [25.2, 14.5, 4, "84% Cl 3s"], [30.1, 71.6, 2, "76% O 2s"], [278.9, 435.5, 6, "99% C 1s", "DFT's"], [522.6, 793.8, 2, "100% O 1s", "DFT's"]], "BEB_cross_section_Å²": {"12 eV": 0.243, "15 eV": 2.5, "20 eV": 8.22, "30 eV": 16.0, "50 eV": 22.1, "70 eV": 23.2, "100 eV": 22.4, "200 eV": 17.5, "500 eV": 10.1, "1000 eV": 6.06}, "its_peak": {"eV": 71, "Å²": 23.2}, "BEB_rate_coefficient_for_Maxwellian_electrons_m³_per_s": {"kT = 2 eV": 3.5e-16, "kT = 3 eV": 3.6e-15, "kT = 5 eV": 2.8e-14, "kT = 10 eV": 1.6e-13}, "agreement": "Its first level, at 10.81 eV, is 4% above ωB97M-V's vertical ionisation energy without its spin–orbit shift. Its peak is 10% above that on Hartree–Fock's levels, and its rate at kT = 3 eV is 17% above theirs."}, "in_ωB97M-V": {"dipole_moment_D": 1.77, "mean_polarisability_Å³": 16.8}, "atoms_in_ωB97X-D3(BJ)_Å": "Al 0.000 0.000 0.000; Cl -0.958 -0.677 -1.708; Cl 0.358 2.039 0.199; C 0.284 0.012 3.842; Si 1.232 -1.088 2.669; C 2.973 -0.449 2.455; C 1.239 -2.851 3.269; O 0.479 -1.054 1.193; H 0.259 1.050 3.472; H 0.754 0.023 4.839; H -0.754 -0.335 3.963; H 2.967 0.587 2.077; H 3.541 -1.070 1.745; H 3.516 -0.452 3.414; H 0.212 -3.236 3.373; H 1.777 -3.505 2.566; H 1.731 -2.929 4.252", "run_times": ["ωB97X-D3(BJ) relaxations of a neutral species, with its vibrations, and its single points in four functionals and with spin–orbit coupling, and its ions at that structure, its Hartree–Fock orbitals and its dipole in small fields, in PySCF (17 atoms): 896 s on 8 vCPUs (Intel Xeon).", "ωB97X-D3(BJ) single points of a neutral and its cation, with the neutral's Hartree–Fock orbitals and G0W0 levels, in PySCF (17 atoms): 166 s on 8 vCPUs (Intel Xeon)."]}